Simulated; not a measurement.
{"formula": "ZrPd5Al4", "space_group": "P4/mmm", "property": "electric field gradients and quadrupole couplings", "method": {"name": "r²SCAN", "program": "our DFT code", "known_error": "In our tests on 74 crystals, none a known magnet or with a U, 83 quadrupole couplings lay typically 10% from the measured ones, but small ones can be far off, and in four salts with nearly degenerate d orbitals Fe's Mössbauer splittings were mostly 1.6 to 3 times too large."}, "notes": ["The gradients are for atoms at rest. Vzz is the tensor's principal value of largest size. A coupling is the size of eQVzz/h, for the isotope's tabulated quadrupole moment Q (Stone, IAEA, INDC(NDS)-0833, 2021). A site's number counts its element's sites in the structure's order."], "caution": "Some of these results are doubtful; see the notes after them.", "structure": {"cell": {"a": 3.028, "c": 16.321}, "sites": [["Zr", "1a", 0, 0, 0], ["Pd", "1d", 0.5, 0.5, 0.5], ["Pd", "2h", 0.5, 0.5, 0.1257], ["Pd", "2h", 0.5, 0.5, 0.3107], ["Al", "2g", 0, 0, 0.2151], ["Al", "2g", 0, 0, 0.4055]], "relaxed_in": "r²SCAN", "starting_structure": "a calculated one from the Alexandria database"}, "values": {"sites": {"Zr": {"Vzz_1e21_V_per_m2": -6.08, "asymmetry": 0.0, "isotope": "91Zr", "quadrupole_coupling_size_MHz": 25.9, "highest_NQR_line_MHz": 7.77}, "Pd1": {"Vzz_1e21_V_per_m2": 0.64, "asymmetry": 0.0, "isotope": "105Pd", "quadrupole_coupling_size_MHz": 10.2, "highest_NQR_line_MHz": 3.06}, "Pd2": {"Vzz_1e21_V_per_m2": -1.46, "asymmetry": 0.0, "isotope": "105Pd", "quadrupole_coupling_size_MHz": 23.3, "highest_NQR_line_MHz": 6.99}, "Pd3": {"Vzz_1e21_V_per_m2": -0.88, "asymmetry": 0.0, "isotope": "105Pd", "quadrupole_coupling_size_MHz": 14.1, "highest_NQR_line_MHz": 4.23}, "Al1": {"Vzz_1e21_V_per_m2": 0.15, "asymmetry": 0.0, "Vzz_axis": "along c", "isotope": "27Al", "quadrupole_coupling_size_MHz": 0.533, "highest_NQR_line_MHz": 0.16}, "Al2": {"Vzz_1e21_V_per_m2": -0.08, "asymmetry": 0.0, "Vzz_axis": "along c", "isotope": "27Al", "quadrupole_coupling_size_MHz": 0.273, "highest_NQR_line_MHz": 0.082}}}, "ground_state": {"method": "r²SCAN", "program": "our DFT code", "energy_above_hull_meV_per_atom": 47, "magnetic_order": "ferromagnetic", "kind_of_order_is_decided_in_this_method": false}, "notes_on_the_results": {"notes": ["The run for the nuclei lost most of the crystal's weak moments, so its values aren't those of the magnetic state.", "At Al1, a coarser mesh of k-points changes the gradient by 5%.", "By Löwdin's projections, Al1's p orbital along the axis of Vzz holds 0.80 electrons, and the two across it 0.76 each on average; Al2's p orbital along the axis of Vzz holds 0.77 electrons, and the two across it 0.76 each on average. These counts move charge from anions to cations, so they compare only between sites with like neighbours, and to about 0.03 electron. In our tests an imbalance of under 0.2 electron followed the gradient poorly.", "The gradient at Pd1, Pd2 and Pd3 is what is left of large parts that cancel. In our repeats of gradients over 0.3 × 10²¹ V/m² that passed our other checks, our DFT code's and VASP's sizes differed by over a quarter at 3 of 36 sites of Pd and 12 of 55 of Pt.", "At Zr, Pd1, Pd2 and Pd3, a coarser mesh of k-points may change the gradient by up to a quarter, or by 0.04 × 10²¹ V/m² where it is small.", "The remaining notes are on the crystal's structure and ground state.", "DFT often gives a metal weak moments that the real one lacks, so this one's may not be real."]}, "run_times": {"this_property": ["Our DFT code, r²SCAN single point with electric field gradients, 2 runs (10 atoms, spin-polarised): 30 s (1,350 k-points) and 83 s (2,646 k-points) on 16 vCPUs (AMD EPYC).", "Our DFT code, r²SCAN single point (10 atoms, 576 k-points, spin-polarised): 69 s on 4 vCPUs (AMD EPYC).", "Together these used 35 vCPU-minutes."]}}